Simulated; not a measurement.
{"formula": "Ca3Te2", "space_group": "R-3m", "property": "band gap", "method": {"name": "HSE06, without phonons or spin–orbit coupling, but for the values that name the coupling", "program": "dft", "known_error": "In our tests HSE06 closed several narrow gaps, of up to 0.3 eV, and an optical one of 0.75 eV. A zero can also be false where the real crystal has a lower symmetry."}, "notes": ["The calculation keeps the crystal's symmetry, so it could miss a gap that needs orbitals or charges to order, or atoms to pair."], "values": {"band_gap_eV": 0.0, "band_gap_with_spin_orbit_eV": 0.0}, "structure": {"cell": {"a": 4.385, "c": 32.318}, "sites": [["Ca", "3a", 0, 0, 0], ["Ca", "6c", 0, 0, 0.2171], ["Te", "6c", 0, 0, 0.3913]], "relaxed_in": "r²SCAN+rVV10", "starting_structure": "a calculated one from the Alexandria database"}, "ground_state": {"method": "r²SCAN+rVV10", "program": "dft", "energy_above_hull_meV_per_atom": 101, "band_gap_eV": 0.0, "band_gap_with_spin_orbit_eV": 0.0, "magnetic_order": "none"}, "notes_on_the_results": {"notes": ["The valence and conduction bands overlap, by at least 0.26 eV.", "When HSE06 is made self-consistent with spin–orbit coupling, any gap is still under 0.05 eV."]}, "run_times": {"this_property": ["HSE06 single point with band energies (5 atoms, 100 k-points, bands at 8 k-points): 20 s on 16 vCPUs (AMD EPYC).", "HSE06+SOC single point with band energies (5 atoms, 100 k-points, bands at 1 k-point): 78 s on 16 vCPUs (AMD EPYC).", "Together these used 26 vCPU-minutes."]}}